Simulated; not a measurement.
{"formula": "PrCuGa3", "space_group": "I4mm", "property": "relaxed structure and formation energy", "method": {"name": "r²SCAN", "program": "our DFT code", "known_error": "On compounds of trivalent lanthanides with 4f in the core in our tests, it missed measured volumes by 1.5% and five formation enthalpies by 0.1 eV per atom on average. Its competing phases and elements may have used one too. Put on one zero, their energies agreed within 0.13 meV per atom in nine of ten, but about one magnetic run in fifty ended in another state."}, "notes": ["A learned potential took the relaxation's first steps, and DFT finished it. No distortion of lower symmetry was looked for, except any that an order of spins or orbitals brings, so the crystal may be unstable against one.", "The hull is built from a list of measured and predicted phases of these elements, in the same method. Most of those were relaxed by a learned potential and then loosely by DFT, which in a few left the potential's cell as it was.", "The states at the Fermi level are averaged over about 0.1 eV.", "A label such as Ga1 counts that element's sites, in the structure's order.", "The formation energy is relative to double hcp Pr, fcc Cu and α-Ga.", "Pr is calculated as trivalent, with its 4f electrons held in the core, so their moment and levels are left out. Its PAW file is pslibrary's, regenerated with an added f projector that was set by agreement with VASP.", "Holding 4f in the core leaves false steps in formation energy from one lanthanide to the next. The energy above the hull mostly cancels these steps. A frozen 4f shell overstates the lanthanides' contraction. In our r²SCAN tests against measured cells, insulators' volumes were typically 2% too large with Pr or Nd and 1 to 2% too small with Dy to Tm, against 0.5% too large with Y, La or Lu."], "caution": "Some of these results are doubtful; see the notes after them.", "values": {"formation_energy_eV_per_atom": -0.588, "energy_above_hull_meV_per_atom": 0, "band_gap_eV": 0.0, "states_at_fermi_level_per_eV_per_atom": 0.27, "unenhanced_sommerfeld_coefficient_mJ_per_K2_per_mol_of_atoms": 0.64, "density_g_per_cm3": 7.39, "volume_Å3_per_atom": 18.59, "magnetic_order_without_4f_moments": "none", "dimensions_of_bonding": 3, "is_polar": true, "nearest_neighbours_Å": {"Cu–Ga": 2.39, "Pr–Ga": 3.14}, "neighbours": {"Pr": "12 Ga (4 at 3.14, 4 at 3.34 and 4 at 3.36 Å) and 4 Cu at 3.31 Å", "Cu": "5 Ga (1 at 2.39 and 4 at 2.43 Å) and 4 Pr at 3.31 Å", "Ga1": "1 Cu at 2.39 Å, 4 Ga at 2.66 Å and 4 Pr at 3.14 Å", "Ga2": "2 Cu at 2.43 Å, 6 Ga (2 at 2.66 and 4 at 2.99 Å) and 4 Pr (2 at 3.34 and 2 at 3.36 Å) [distorted cuboctahedron]"}, "lowest_mixture_of_other_formulas": [{"formula": "Pr2Cu3Ga5", "space_group": "Ibam", "share_of_atoms": 0.5, "formation_energy_eV_per_atom": -0.552, "structure_is_from": "Alexandria"}, {"formula": "Pr2CuGa7", "space_group": "P4mm", "share_of_atoms": 0.5, "formation_energy_eV_per_atom": -0.548, "structure_is_by_analogy": true}], "energy_above_that_mixture_meV_per_atom": -38}, "measured": ["Measured at an unlisted temperature: a = 4.209 Å and c = 10.488 Å (Subbarao et al., Inorganic Chemistry, 2015; COD 4344613). The relaxed volume is 0.1% larger. In the measured cell, the relaxed fractional coordinates put every atom within 0.04 Å of its measured place.", "Measured: volume 18.58 Å³/atom (293 K, diffraction)."], "structure": {"cell": {"a": 4.23, "c": 10.39}, "sites": [["Pr", "2a", 0, 0, 0], ["Cu", "2a", 0, 0, 0.3638], ["Ga", "2a", 0, 0, 0.5934], ["Ga", "4b", 0, 0.5, 0.2487]], "relaxed_in": "r²SCAN", "before_relaxation": {"source": "a measured one from the Crystallography Open Database", "space_group": "I4mm", "cell": {"a": 4.209, "c": 10.488}, "sites": [["Pr", "2a", 0, 0, 0], ["Cu", "2a", 0, 0, 0.3695], ["Ga", "2a", 0, 0, 0.5958], ["Ga", "4b", 0, 0.5, 0.2498]]}}, "notes_on_the_results": {"notes": ["Learned potentials relaxed some other structures of this formula and put them higher, and DFT didn't calculate them, so one may still be lower. The nearest is in space group I-4m2, and is estimated to lie about 30 meV per atom higher.", "The relaxed crystal is itself among the listed phases, and the Materials Project or the COD lists a sample in its space group.", "No lower state came from starting with parallel spins."]}, "run_times": {"relaxation_and_ground_state": ["Our DFT code, r²SCAN single point, 5 runs (5 atoms): from 9 s (400 k-points, light settings) to 13 s (972 k-points) on 4 vCPUs (AMD EPYC), summing to 54 s.", "Our DFT code, r²SCAN relaxation, 2 runs (5 atoms): 15 s (400 k-points, 5 steps) and 22 s (972 k-points, 4 steps) on 4 vCPUs (AMD EPYC).", "Our DFT code, r²SCAN single point with band energies (5 atoms, 512 k-points, bands at 210 k-points): 21 s on 4 vCPUs (AMD EPYC).", "Together these used 7.5 vCPU-minutes."]}}